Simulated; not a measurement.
{"material": "amorphous SiO₂/largely crystalline HfO₂ with an oxide layer of La, at 3.6×10¹⁴ cations/cm²", "family": "thinner and thicker dipole layers between amorphous silica and largely crystalline hafnia", "design": {"dopant": "La", "codopant": null, "share": 50, "cations": 4}, "added_cations_1e14_per_cm2": {"La": 3.63}, "method": "Learned potentials made this structure. NEP89 quenched the two films, and PET-MAD relaxed them, and then, with every mass set to 25 u, melted the middle of the stack at 5000 K, held it at 3200 K for 4.5 ps, cooled it to 1400 K in 9 ps and then to 100 K, and relaxed it. r²SCAN at 500 eV (PAW, Γ point, dipole correction) then relaxed it for up to 12 steps, towards 0.12 eV/Å. Atoms tagged 0 stayed where the potentials put them, and those tagged 2 moved as one body. The undoped stacks' and crystalline oxides' values were calculated beforehand in the DFT code, with the same PAW files. A threshold shift is the vacuum step of a blank, which is the same stack with a layer of HfO₂, less this stack's. The blank's layer has as many cations as this one. What HSE06 adds to the blank is taken from a blank with eight. No cell was tested for whether bonds still join the silica to the hafnia.", "check_against_measurements": "At this dose the method failed its check. With La, Al and Y, mean shifts from the blank were 0.165 V off, where predicting no shift gives 0.166, though the three came out in the measured order. From the stack with no layer, which wasn't the check's zero, they were 0.05 V off. The measured values were interpolated or scaled from other doses, and the other elements and quantities are unchecked at this one. Measured with La alone, in other stacks: −55 mV for each 10¹⁴/cm² (Suarez-Segovia et al., IEEE Electron Device Letters), and −0.35 V from a cap of unknown dose (Sato et al., VLSI Symposium 2008).", "limits": "There is no silicon channel, gate metal or fixed charge, and the layer was put at the interface by hand. The potentials have no explicit long-range electrostatics. PET-MAD's energies favour large dipoles more than r²SCAN's do, so it probably exaggerates differences between layers. The slab's free faces can set its gap. The melt's height is fixed by an assumed volume for each oxide, which the added thickness mostly repeats.", "note": "This is one small glass. Its step scatters from glass to glass by 0.6 to 1.2 V, depending on the layer, so only the mean of many is a prediction. A state's shares are as the DFT code divides it among the atoms, and another division would give other shares.", "zero_of_the_shifts": "The blank only adds HfO₂ to HfO₂, which should shift nothing, yet its vacuum step lies 0.21 ± 0.05 V from that of the stack with no layer, for an unknown cause. So the zero of these shifts is unsure by about that much, and those from the blank were mostly more negative than the measured ones.", "threshold_shift_of_all_cells_V": {"mean": -0.358, "standard_error": 0.069, "cells": 128, "mean_from_the_stack_with_no_layer": -0.145}, "r2SCAN": {"vacuum_step_hafnia_less_silica_eV": 0.116, "slab_gap_eV": 3.803, "highest_filled_state_shares": {"Si": 0.0, "O": 0.94, "Hf": 0.05, "La": 0.01}, "lowest_empty_state_shares": {"Si": 0.12, "O": 0.56, "Hf": 0.08, "La": 0.24}, "threshold_shift_V": -1.702, "largest_force_left_eV_per_angstrom": 0.836, "dopants": {"La": {"effective_coordination_number": 4.59, "oxygen_bond_angstrom": 2.355, "share_of_its_oxygens_on_Si": 0.37, "share_of_its_oxygens_on_Hf": 0.79}}, "Si_O_Si_bridges": 44, "oxygens_on_one_Si": 8, "O_O_bonds": 0}, "structure_from_the_learned_potentials": {"cell_angstrom": [10.5, 10.5, 28.0], "elements": "Si Si Si Si O Si O O O O O O O O Si O Si O O O O Si Si O Si O Si Si O Si O Si O O Si O O Si Si O Si O O O Si O Si O O O O O O O O Si O O O Si O O O O O O Si O O O Si O O O O Hf Hf Hf O O Hf O Hf O Hf O O Hf O O Hf Hf O O Hf Hf O O Hf Hf O O O O Hf O O Hf O Hf O O Hf O O O O O O O Hf O O O O Hf Hf O O O O O Hf Hf O O O O O O O O Hf Hf O O La La O La La O O O", "tags": "1011010101001010100110011001000000101001000111001101111100101101010111101222222221111221111221211111112211122121212122121112112122111222121222221111111111", "positions_angstrom": [[6.001, 0.521, 13.325], [0.029, 0.477, 6.245], [4.317, 1.238, 10.913], [1.412, 1.103, 9.913], [0.359, 4.674, 5.606], [9.441, 2.555, 11.096], [9.82, 3.483, 7.628], [9.105, 1.103, 11.8], [0.684, 6.24, 7.816], [7.035, 10.206, 12.307], [0.181, 1.954, 5.594], [3.672, 9.9, 7.897], [10.164, 7.4, 10.231], [10.15, 7.222, 5.617], [4.387, 3.908, 9.516], [7.643, 7.976, 5.695], [10.311, 6.155, 9.186], [6.54, 6.491, 7.493], [8.519, 3.264, 5.325], [5.027, 0.161, 9.917], [10.385, 6.565, 12.944], [5.299, 6.483, 8.505], [2.772, 0.63, 7.296], [1.572, 4.468, 12.366], [8.457, 10.132, 11.526], [7.267, 3.893, 7.547], [9.726, 9.904, 8.766], [1.856, 5.092, 10.907], [4.418, 3.445, 7.996], [9.18, 8.419, 6.122], [9.658, 9.838, 5.446], [4.358, 3.107, 6.426], [4.987, 6.878, 5.414], [2.139, 1.494, 8.524], [0.899, 5.33, 13.589], [1.559, 10.446, 6.454], [4.17, 4.538, 15.383], [0.732, 6.16, 6.186], [6.57, 6.749, 5.905], [5.245, 8.005, 9.091], [3.713, 6.039, 6.077], [9.44, 8.628, 7.741], [3.912, 6.239, 7.681], [4.941, 2.733, 10.493], [4.299, 9.322, 9.314], [2.284, 6.625, 11.016], [8.556, 4.02, 8.502], [9.779, 0.637, 7.69], [4.739, 1.009, 12.423], [8.073, 6.684, 11.672], [2.232, 6.563, 5.684], [0.382, 2.252, 10.412], [5.39, 5.259, 9.635], [9.354, 8.938, 12.218], [8.415, 3.137, 9.885], [9.515, 7.356, 11.765], [7.074, 5.351, 5.254], [8.817, 5.601, 8.825], [9.147, 3.576, 12.296], [9.993, 3.36, 6.017], [0.475, 4.98, 10.074], [2.689, 1.134, 10.919], [3.708, 4.437, 5.729], [0.6, 10.187, 9.653], [3.584, 1.677, 6.337], [1.891, 8.76, 12.693], [7.146, 3.866, 5.923], [2.936, 4.261, 10.054], [3.265, 8.877, 10.456], [8.515, 9.938, 9.888], [2.93, 7.944, 11.767], [5.812, 2.971, 5.692], [9.64, 3.051, 16.918], [0.746, 6.678, 22.693], [7.75, 6.678, 22.686], [4.249, 0.059, 21.215], [5.998, 2.724, 22.316], [7.749, 0.061, 21.217], [5.999, 4.194, 20.923], [9.501, 6.723, 20.73], [9.498, 2.723, 22.322], [4.308, 0.267, 19.172], [4.23, 6.479, 14.461], [7.744, 5.469, 19.104], [8.164, 9.637, 17.456], [6.0, 6.722, 20.73], [9.5, 4.194, 20.932], [4.633, 9.334, 16.226], [0.629, 5.806, 19.044], [7.546, 7.916, 18.385], [5.872, 3.517, 14.886], [7.749, 5.309, 21.213], [7.745, 3.871, 22.743], [0.578, 3.033, 18.996], [0.749, 5.311, 21.218], [7.781, 4.212, 17.396], [2.99, 8.145, 15.655], [4.642, 8.106, 17.995], [0.746, 4.324, 17.51], [2.619, 1.322, 18.446], [4.167, 7.386, 12.644], [5.779, 2.728, 16.745], [2.496, 1.475, 20.733], [2.498, 9.447, 20.932], [9.663, 1.657, 18.545], [8.018, 0.178, 19.09], [9.934, 8.353, 17.455], [0.747, 0.061, 21.218], [6.001, 1.471, 20.733], [5.918, 6.718, 18.608], [2.495, 6.725, 20.735], [4.271, 2.711, 18.766], [4.249, 5.31, 21.214], [5.468, 7.573, 15.425], [4.25, 6.676, 22.688], [2.03, 6.273, 14.249], [9.498, 9.446, 20.927], [4.25, 3.869, 22.741], [2.397, 5.546, 17.176], [6.0, 9.443, 20.926], [5.894, 1.476, 18.512], [6.266, 10.368, 17.155], [5.999, 5.257, 17.223], [0.748, 1.429, 22.693], [7.732, 4.026, 15.29], [9.346, 6.831, 18.592], [2.499, 2.723, 22.318], [0.795, 0.38, 18.999], [7.747, 9.12, 22.743], [0.746, 9.121, 22.744], [2.334, 2.956, 17.134], [6.683, 1.957, 13.805], [3.997, 4.236, 17.428], [2.498, 7.974, 22.32], [4.249, 9.118, 22.742], [0.749, 3.871, 22.746], [7.699, 2.638, 18.631], [7.749, 1.428, 22.692], [3.125, 0.085, 16.916], [4.248, 1.427, 22.687], [2.499, 4.196, 20.929], [9.498, 1.474, 20.736], [5.999, 7.972, 22.316], [9.498, 7.972, 22.316], [0.243, 4.344, 14.666], [9.312, 0.561, 16.682], [7.062, 4.797, 11.769], [9.359, 2.527, 14.704], [5.685, 5.036, 13.47], [2.478, 7.443, 18.44], [1.094, 8.403, 14.684], [9.407, 5.495, 17.131], [4.21, 5.593, 19.079], [5.412, 10.212, 14.546]]}, "structure_after_r2SCAN": {"cell_angstrom": [10.5, 10.5, 28.0], "elements": "Si Si Si Si O Si O O O O O O O O Si O Si O O O O Si Si O Si O Si Si O Si O Si O O Si O O Si Si O Si O O O Si O Si O O O O O O O O Si O O O Si O O O O O O Si O O O Si O O O O Hf Hf Hf O O Hf O Hf O Hf O O Hf O O Hf Hf O O Hf Hf O O Hf Hf O O O O Hf O O Hf O Hf O O Hf O O O O O O O Hf O O O O Hf Hf O O O O O Hf Hf O O O O O O O O Hf Hf O O La La O La La O O O", "tags": "1011010101001010100110011001000000101001000111001101111100101101010111101222222221111221111221211111112211122121212122121112112122111222121222221111111111", "positions_angstrom": [[6.022, 0.318, 13.225], [0.029, 0.477, 6.245], [4.329, 1.234, 10.9], [1.436, 1.065, 9.908], [0.359, 4.674, 5.606], [9.446, 2.526, 10.994], [9.82, 3.483, 7.628], [9.032, 1.116, 11.733], [0.684, 6.24, 7.816], [7.022, 10.037, 12.162], [0.181, 1.954, 5.594], [3.672, 9.9, 7.897], [10.205, 7.458, 10.164], [10.15, 7.222, 5.617], [4.405, 3.917, 9.519], [7.643, 7.976, 5.695], [10.325, 6.172, 9.187], [6.54, 6.491, 7.493], [8.519, 3.264, 5.325], [5.044, 0.185, 9.873], [10.303, 6.422, 12.762], [5.299, 6.483, 8.505], [2.772, 0.63, 7.296], [1.685, 4.545, 12.346], [8.468, 10.096, 11.469], [7.267, 3.893, 7.547], [9.726, 9.904, 8.766], [1.902, 5.183, 10.898], [4.418, 3.445, 7.996], [9.18, 8.419, 6.122], [9.658, 9.838, 5.446], [4.358, 3.107, 6.426], [4.987, 6.878, 5.414], [2.139, 1.494, 8.524], [0.941, 5.417, 13.54], [1.559, 10.446, 6.454], [4.247, 4.505, 14.872], [0.732, 6.16, 6.186], [6.57, 6.749, 5.905], [5.238, 8.006, 9.084], [3.713, 6.039, 6.077], [9.44, 8.628, 7.741], [3.912, 6.239, 7.681], [4.924, 2.722, 10.475], [4.303, 9.33, 9.323], [2.282, 6.728, 11.003], [8.556, 4.02, 8.502], [9.779, 0.637, 7.69], [4.767, 0.962, 12.401], [8.061, 7.026, 11.554], [2.232, 6.563, 5.684], [0.382, 2.211, 10.351], [5.435, 5.248, 9.597], [9.508, 9.047, 12.168], [8.392, 3.091, 9.827], [9.584, 7.459, 11.717], [7.074, 5.351, 5.254], [8.817, 5.601, 8.825], [9.26, 3.584, 12.162], [9.993, 3.36, 6.017], [0.508, 5.013, 10.072], [2.696, 1.139, 10.922], [3.708, 4.437, 5.729], [0.612, 10.163, 9.633], [3.584, 1.677, 6.337], [1.869, 8.9, 12.697], [7.146, 3.866, 5.923], [2.977, 4.363, 10.028], [3.296, 8.94, 10.496], [8.501, 9.94, 9.837], [2.896, 8.033, 11.822], [5.812, 2.971, 5.692], [9.777, 2.864, 16.463], [0.946, 6.58, 22.058], [7.95, 6.58, 22.051], [4.45, -0.039, 20.58], [6.199, 2.625, 21.681], [7.949, -0.037, 20.582], [6.199, 4.096, 20.288], [9.701, 6.624, 20.095], [9.698, 2.625, 21.688], [4.436, 0.218, 18.407], [4.086, 6.54, 14.478], [7.916, 5.454, 18.488], [8.329, 9.571, 16.788], [6.2, 6.624, 20.095], [9.7, 4.096, 20.297], [4.692, 9.362, 16.21], [0.795, 5.587, 18.432], [7.816, 7.773, 17.486], [5.95, 3.443, 14.441], [7.95, 5.211, 20.578], [7.945, 3.773, 22.108], [0.955, 2.786, 18.306], [0.949, 5.213, 20.584], [8.054, 4.139, 16.886], [3.186, 8.085, 15.554], [4.725, 8.213, 17.943], [0.961, 4.226, 16.757], [2.656, 1.383, 17.9], [4.144, 7.457, 12.695], [5.541, 2.485, 16.181], [2.696, 1.376, 20.098], [2.698, 9.349, 20.297], [9.887, 1.532, 18.035], [8.416, -0.003, 18.437], [10.463, 8.197, 16.934], [0.947, -0.037, 20.584], [6.201, 1.373, 20.098], [6.07, 6.672, 17.806], [2.695, 6.627, 20.1], [4.333, 2.721, 18.379], [4.449, 5.212, 20.579], [5.502, 7.271, 15.763], [4.451, 6.578, 22.054], [1.957, 6.471, 14.178], [9.698, 9.347, 20.292], [4.45, 3.77, 22.106], [2.591, 5.442, 16.588], [6.2, 9.345, 20.291], [5.966, 1.531, 17.954], [6.519, 10.385, 16.682], [6.189, 4.935, 16.654], [0.948, 1.33, 22.059], [7.834, 3.841, 14.851], [9.589, 6.736, 17.977], [2.699, 2.625, 21.684], [0.947, 0.224, 18.408], [7.948, 9.022, 22.108], [0.946, 9.023, 22.109], [2.55, 2.848, 16.448], [6.808, 1.676, 13.702], [4.161, 4.117, 16.917], [2.698, 7.875, 21.685], [4.45, 9.02, 22.108], [0.949, 3.773, 22.111], [7.817, 2.516, 18.038], [7.949, 1.33, 22.058], [2.937, -0.016, 16.311], [4.448, 1.328, 22.053], [2.699, 4.098, 20.295], [9.698, 1.376, 20.101], [6.199, 7.874, 21.681], [9.698, 7.874, 21.681], [0.48, 4.279, 14.596], [9.597, 0.244, 15.764], [7.289, 5.019, 11.548], [9.404, 2.29, 14.253], [5.847, 4.901, 13.048], [2.561, 7.331, 17.931], [1.265, 8.994, 14.9], [9.607, 5.404, 16.534], [4.441, 5.538, 18.442], [5.406, 9.866, 14.332]]}, "run_times": ["melt and quench of 2 cells with the learned potential PET-MAD, 64 runs (154 atoms): 1,943 to 4,357 s each on 4 vCPUs (AMD EPYC, Intel Xeon).", "r²SCAN relaxation, 128 runs (154 atoms): 103 to 865 s each on 16 vCPUs (AMD EPYC, Intel Xeon).", "HSE06 single point, 4 runs (154 atoms): 361 to 417 s each on 16 vCPUs (AMD EPYC)."]}